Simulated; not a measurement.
{"formula": "V2O5", "space_group": "P2_1/c", "property": "infrared spectrum", "method": {"name": "r²SCAN+rVV10, from the harmonic vibrations at Γ and the Born charges, with the response to a field in r²SCAN", "program": "dft", "known_error": "In our tests of r²SCAN on 200 measured infrared and Raman lines of 41 crystals, half of the frequencies were within 1.6% and nine in ten within 7%, soft ones worst, but no intensity was compared with a measurement."}, "notes": ["By symmetry, the optical modes are 21Ag + 21Bg, seen in Raman spectra alone; and 20Au + 19Bu, seen in infrared spectra alone.", "Only a few kinds of bond are examined in naming a mode's motion, so it may also stretch others.", "The lines are at their harmonic, transverse frequencies. Stability away from Γ wasn't calculated. Intensities are areas, averaged over directions and for a mole of the formula as it's written. A relative one has the largest as 100, and is null where symmetry forbids the line. Brackets give the direction of the field that is absorbed. Only the main shares of the kinetic energy are given.", "The remaining notes are on the crystal's structure and ground state.", "In our tests on thirteen oxides of pentavalent V, the gap in r²SCAN was from 13% narrower than the measured one to 30% wider, and more often wider."], "caution": "The crystal's structure or ground state is in some doubt; see the notes after the results.", "structure": {"cell": {"a": 9.756, "b": 5.182, "c": 7.327, "beta": 112.77}, "sites": [["V", "4e", 0.1111, 0.041, 0.2915], ["V", "4e", 0.3798, 0.7073, 0.2112], ["O", "4e", 0.0444, 0.1425, 0.7226], ["O", "4e", 0.1828, 0.5704, 0.6378], ["O", "4e", 0.2398, 0.479, 1.0226], ["O", "4e", 0.3621, -0.1183, 0.9107], ["O", "4e", 0.4727, 0.479, 0.7888]], "relaxed_in": "r²SCAN+rVV10", "starting_structure": "a calculated one from the Materials Project"}, "values": {"infrared_active_lines": 39, "strongest_line_cm-1": 717, "its_intensity_km_per_mol": 3257, "total_intensity_km_per_mol": 13029, "highest_polar_longitudinal_frequency_cm-1": 1039, "lines": [{"frequency_cm-1": 88, "symmetry": "Bg", "relative_intensity": null, "raman_active": true, "kinetic_energy": "O 54%, V 46%"}, {"frequency_cm-1": 97, "symmetry": "Ag", "relative_intensity": null, "raman_active": true, "kinetic_energy": "O 59%, V 41%"}, {"frequency_cm-1": 103, "symmetry": "Au (∥ b)", "relative_intensity": 0, "raman_active": false, "kinetic_energy": "O 62%, V 38%"}, {"frequency_cm-1": 110, "symmetry": "Ag", "relative_intensity": null, "raman_active": true, "kinetic_energy": "V 56%, O 44%"}, {"frequency_cm-1": 115, "symmetry": "Ag", "relative_intensity": null, "raman_active": true, "kinetic_energy": "O 50%, V 50%"}, {"frequency_cm-1": 121, "symmetry": "Bu (⊥ b)", "relative_intensity": 2, "raman_active": false, "kinetic_energy": "V 52%, O 48%"}, {"frequency_cm-1": 137, "symmetry": "Bg", "relative_intensity": null, "raman_active": true, "kinetic_energy": "O 50%, V 50%"}, {"frequency_cm-1": 138, "symmetry": "Au (∥ b)", "relative_intensity": 0, "raman_active": false, "kinetic_energy": "O 60%, V 40%"}, {"frequency_cm-1": 142, "symmetry": "Bg", "relative_intensity": null, "raman_active": true, "kinetic_energy": "V 51%, O 49%"}, {"frequency_cm-1": 154, "symmetry": "Ag", "relative_intensity": null, "raman_active": true, "kinetic_energy": "O 69%, V 31%"}, {"frequency_cm-1": 161, "symmetry": "Bg", "relative_intensity": null, "raman_active": true, "kinetic_energy": "O 62%, V 38%"}, {"frequency_cm-1": 163, "symmetry": "Au (∥ b)", "relative_intensity": 1, "raman_active": false, "kinetic_energy": "O 71%, V 29%"}, {"frequency_cm-1": 172, "symmetry": "Au (∥ b)", "relative_intensity": 2, "raman_active": false, "kinetic_energy": "V 56%, O 44%"}, {"frequency_cm-1": 174, "symmetry": "Ag", "relative_intensity": null, "raman_active": true, "kinetic_energy": "O 63%, V 37%"}, {"frequency_cm-1": 185, "symmetry": "Ag", "relative_intensity": null, "raman_active": true, "kinetic_energy": "O 53%, V 47%"}, {"frequency_cm-1": 200, "symmetry": "Bu (⊥ b)", "relative_intensity": 2, "raman_active": false, "kinetic_energy": "O 81%, V 19%"}, {"frequency_cm-1": 202, "symmetry": "Bg", "relative_intensity": null, "raman_active": true, "kinetic_energy": "O 77%, V 23%"}, {"frequency_cm-1": 202, "symmetry": "Au (∥ b)", "relative_intensity": 0, "raman_active": false, "kinetic_energy": "O 69%, V 31%"}, {"frequency_cm-1": 203, "symmetry": "Ag", "relative_intensity": null, "raman_active": true, "kinetic_energy": "O 71%, V 29%"}, {"frequency_cm-1": 211, "symmetry": "Bu (⊥ b)", "relative_intensity": 4, "raman_active": false, "kinetic_energy": "O 66%, V 34%"}, {"frequency_cm-1": 222, "symmetry": "Bu (⊥ b)", "relative_intensity": 0, "raman_active": false, "kinetic_energy": "O 87%"}, {"frequency_cm-1": 225, "symmetry": "Bg", "relative_intensity": null, "raman_active": true, "kinetic_energy": "O 77%, V 23%"}, {"frequency_cm-1": 236, "symmetry": "Bu (⊥ b)", "relative_intensity": 7, "raman_active": false, "kinetic_energy": "O 83%, V 17%"}, {"frequency_cm-1": 238, "symmetry": "Au (∥ b)", "relative_intensity": 0, "raman_active": false, "kinetic_energy": "O 79%, V 21%"}, {"frequency_cm-1": 242, "symmetry": "Bg", "relative_intensity": null, "raman_active": true, "kinetic_energy": "O 54%, V 46%"}, {"frequency_cm-1": 255, "symmetry": "Ag", "relative_intensity": null, "raman_active": true, "kinetic_energy": "O 86%"}, {"frequency_cm-1": 258, "symmetry": "Au (∥ b)", "relative_intensity": 1, "raman_active": false, "kinetic_energy": "O 95%"}, {"frequency_cm-1": 268, "symmetry": "Ag", "relative_intensity": null, "raman_active": true, "kinetic_energy": "O 74%, V 26%"}, {"frequency_cm-1": 270, "symmetry": "Bg", "relative_intensity": null, "raman_active": true, "kinetic_energy": "O 73%, V 27%"}, {"frequency_cm-1": 276, "symmetry": "Au (∥ b)", "relative_intensity": 8, "raman_active": false, "kinetic_energy": "O 75%, V 25%"}, {"frequency_cm-1": 285, "symmetry": "Bu (⊥ b)", "relative_intensity": 2, "raman_active": false, "kinetic_energy": "O 84%, V 16%"}, {"frequency_cm-1": 306, "symmetry": "Ag", "relative_intensity": null, "raman_active": true, "kinetic_energy": "O 78%, V 22%"}, {"frequency_cm-1": 310, "symmetry": "Bg", "relative_intensity": null, "raman_active": true, "kinetic_energy": "O 94%"}, {"frequency_cm-1": 314, "symmetry": "Bu (⊥ b)", "relative_intensity": 2, "raman_active": false, "kinetic_energy": "O 67%, V 33%"}, {"frequency_cm-1": 315, "symmetry": "Au (∥ b)", "relative_intensity": 1, "raman_active": false, "kinetic_energy": "O 87%"}, {"frequency_cm-1": 328, "symmetry": "Au (∥ b)", "relative_intensity": 7, "raman_active": false, "kinetic_energy": "O 61%, V 39%"}, {"frequency_cm-1": 330, "symmetry": "Bg", "relative_intensity": null, "raman_active": true, "kinetic_energy": "O 72%, V 28%"}, {"frequency_cm-1": 332, "symmetry": "Bu (⊥ b)", "relative_intensity": 7, "raman_active": false, "kinetic_energy": "O 70%, V 30%"}, {"frequency_cm-1": 337, "symmetry": "Ag", "relative_intensity": null, "raman_active": true, "kinetic_energy": "O 83%, V 17%"}, {"frequency_cm-1": 355, "symmetry": "Bu (⊥ b)", "relative_intensity": 2, "raman_active": false, "kinetic_energy": "O 78%, V 22%"}, {"frequency_cm-1": 362, "symmetry": "Au (∥ b)", "relative_intensity": 0, "raman_active": false, "kinetic_energy": "O 80%, V 20%"}, {"frequency_cm-1": 370, "symmetry": "Bu (⊥ b)", "relative_intensity": 12, "raman_active": false, "kinetic_energy": "O 72%, V 28%"}, {"frequency_cm-1": 372, "symmetry": "Bg", "relative_intensity": null, "raman_active": true, "kinetic_energy": "O 94%"}, {"frequency_cm-1": 374, "symmetry": "Ag", "relative_intensity": null, "raman_active": true, "kinetic_energy": "O 93%"}, {"frequency_cm-1": 376, "symmetry": "Bg", "relative_intensity": null, "raman_active": true, "kinetic_energy": "O 82%, V 18%"}, {"frequency_cm-1": 385, "symmetry": "Ag", "relative_intensity": null, "raman_active": true, "kinetic_energy": "O 87%"}, {"frequency_cm-1": 393, "symmetry": "Bu (⊥ b)", "relative_intensity": 22, "raman_active": false, "kinetic_energy": "O 78%, V 22%"}, {"frequency_cm-1": 402, "symmetry": "Bu (⊥ b)", "relative_intensity": 3, "raman_active": false, "kinetic_energy": "O 94%"}, {"frequency_cm-1": 403, "symmetry": "Au (∥ b)", "relative_intensity": 10, "raman_active": false, "kinetic_energy": "O 93%"}, {"frequency_cm-1": 405, "symmetry": "Bg", "relative_intensity": null, "raman_active": true, "kinetic_energy": "O 83%, V 17%"}, {"frequency_cm-1": 407, "symmetry": "Ag", "relative_intensity": null, "raman_active": true, "kinetic_energy": "O 84%, V 16%"}, {"frequency_cm-1": 410, "symmetry": "Au (∥ b)", "relative_intensity": 11, "raman_active": false, "kinetic_energy": "O 78%, V 22%"}, {"frequency_cm-1": 421, "symmetry": "Bg", "relative_intensity": null, "raman_active": true, "kinetic_energy": "O 93%"}, {"frequency_cm-1": 435, "symmetry": "Au (∥ b)", "relative_intensity": 6, "raman_active": false, "kinetic_energy": "O 60%, V 40%"}, {"frequency_cm-1": 458, "symmetry": "Ag", "relative_intensity": null, "raman_active": true, "kinetic_energy": "O 71%, V 29%"}, {"frequency_cm-1": 493, "symmetry": "Bu (⊥ b)", "relative_intensity": 5, "raman_active": false, "kinetic_energy": "O 60%, V 40%"}, {"frequency_cm-1": 502, "symmetry": "Bg", "relative_intensity": null, "raman_active": true, "kinetic_energy": "O 53%, V 47%", "motion": "stretches V–O"}, {"frequency_cm-1": 520, "symmetry": "Ag", "relative_intensity": null, "raman_active": true, "kinetic_energy": "O 60%, V 40%"}, {"frequency_cm-1": 524, "symmetry": "Au (∥ b)", "relative_intensity": 1, "raman_active": false, "kinetic_energy": "O 58%, V 42%"}, {"frequency_cm-1": 591, "symmetry": "Au (∥ b)", "relative_intensity": 44, "raman_active": false, "kinetic_energy": "O 79%, V 21%", "motion": "stretches V–O"}, {"frequency_cm-1": 605, "symmetry": "Ag", "relative_intensity": null, "raman_active": true, "kinetic_energy": "O 69%, V 31%", "motion": "stretches V–O"}, {"frequency_cm-1": 612, "symmetry": "Bu (⊥ b)", "relative_intensity": 0, "raman_active": false, "kinetic_energy": "V 59%, O 41%"}, {"frequency_cm-1": 614, "symmetry": "Bg", "relative_intensity": null, "raman_active": true, "kinetic_energy": "V 58%, O 42%", "motion": "stretches V–O"}, {"frequency_cm-1": 693, "symmetry": "Ag", "relative_intensity": null, "raman_active": true, "kinetic_energy": "O 78%, V 22%", "motion": "stretches V–O"}, {"frequency_cm-1": 694, "symmetry": "Au (∥ b)", "relative_intensity": 50, "raman_active": false, "kinetic_energy": "O 77%, V 23%", "motion": "stretches V–O"}, {"frequency_cm-1": 717, "symmetry": "Bu (⊥ b)", "relative_intensity": 100, "raman_active": false, "kinetic_energy": "O 74%, V 26%", "motion": "stretches V–O"}, {"frequency_cm-1": 738, "symmetry": "Bg", "relative_intensity": null, "raman_active": true, "kinetic_energy": "O 69%, V 31%", "motion": "stretches V–O"}, {"frequency_cm-1": 794, "symmetry": "Bg", "relative_intensity": null, "raman_active": true, "kinetic_energy": "O 75%, V 25%", "motion": "stretches V–O"}, {"frequency_cm-1": 834, "symmetry": "Bu (⊥ b)", "relative_intensity": 70, "raman_active": false, "kinetic_energy": "O 69%, V 31%", "motion": "stretches V–O"}, {"frequency_cm-1": 845, "symmetry": "Ag", "relative_intensity": null, "raman_active": true, "kinetic_energy": "O 67%, V 33%", "motion": "stretches V–O"}, {"frequency_cm-1": 899, "symmetry": "Au (∥ b)", "relative_intensity": 0, "raman_active": false, "kinetic_energy": "O 70%, V 30%", "motion": "stretches V–O"}, {"frequency_cm-1": 911, "symmetry": "Bu (⊥ b)", "relative_intensity": 8, "raman_active": false, "kinetic_energy": "O 77%, V 23%", "motion": "stretches V–O"}, {"frequency_cm-1": 917, "symmetry": "Ag", "relative_intensity": null, "raman_active": true, "kinetic_energy": "O 78%, V 22%", "motion": "stretches V–O"}, {"frequency_cm-1": 940, "symmetry": "Bg", "relative_intensity": null, "raman_active": true, "kinetic_energy": "O 70%, V 30%", "motion": "stretches V–O"}, {"frequency_cm-1": 954, "symmetry": "Bg", "relative_intensity": null, "raman_active": true, "kinetic_energy": "O 97%", "motion": "stretches V–O"}, {"frequency_cm-1": 955, "symmetry": "Bu (⊥ b)", "relative_intensity": 0, "raman_active": false, "kinetic_energy": "O 96%", "motion": "stretches V–O"}, {"frequency_cm-1": 960, "symmetry": "Au (∥ b)", "relative_intensity": 4, "raman_active": false, "kinetic_energy": "O 80%, V 20%", "motion": "stretches V–O"}, {"frequency_cm-1": 976, "symmetry": "Bu (⊥ b)", "relative_intensity": 3, "raman_active": false, "kinetic_energy": "O 85%", "motion": "stretches V–O"}, {"frequency_cm-1": 989, "symmetry": "Ag", "relative_intensity": null, "raman_active": true, "kinetic_energy": "O 81%, V 19%", "motion": "stretches V–O"}, {"frequency_cm-1": 1032, "symmetry": "Bg", "relative_intensity": null, "raman_active": true, "kinetic_energy": "O 81%, V 19%", "motion": "stretches V–O"}, {"frequency_cm-1": 1038, "symmetry": "Au (∥ b)", "relative_intensity": 0, "raman_active": false, "kinetic_energy": "O 77%, V 23%", "motion": "stretches V–O"}]}, "ground_state": {"method": "r²SCAN+rVV10", "program": "dft", "energy_above_hull_meV_per_atom": 39, "magnetic_order": "none"}, "notes_on_the_results": {"notes": ["The Born charges, as means over directions and each element's atoms, are 5.64 for V and −2.26 for O. A line's dipole needn't follow from the mean Born charges, since their principal values run from 4.42 to 7.38 for V and from −6.70 to −0.59 for O.", "The remaining notes are on the crystal's structure and ground state.", "The crystal's relaxation moved far from the starting structure.", "The crystal's strongest bonds, judged by their lengths, formed layers before its relaxation, and now form a three-dimensional network.", "The crystal lies 39 meV per atom above another structure of this formula, one from our own calculations in space group P4/n.", "Another structure of this formula, a measured one (COD 2020756) in space group Pmmn, lies 26 meV per atom below the crystal."]}, "run_times": {"this_property": ["r²SCAN+rVV10 finite-difference Γ-point phonons with their ground state (28 atoms, 50 k-points): 8.4 min on 16 vCPUs (Intel Xeon).", "r²SCAN DFPT permittivity and Born charges with their ground state (28 atoms, 50 k-points, further k-points of its own for the field's response): 46 s on 16 vCPUs (Intel Xeon).", "Together these used 2.5 vCPU-hours."]}}